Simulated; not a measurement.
{"formula": "Ti3Ni2Rh2As4", "space_group": "Pm", "property": "relaxed structure and formation energy", "method": {"name": "r²SCAN", "program": "dft", "known_error": "On compounds other than oxides and halides in our tests, it missed measured formation enthalpies by 0.06 eV per atom and volumes by 1.6% on average. Its competing phases and elements may have used any of our builds. Put on one zero, their energies agreed within 0.13 meV per atom in nine of ten, but about one magnetic run in fifty ended in another state."}, "notes": ["A learned potential took the relaxation's first steps, and DFT finished it. No distortion of lower symmetry was looked for, except any that an order of spins or orbitals brings, so the crystal may be unstable against one.", "The hull is built from a list of measured and predicted phases of these elements, in the same method. Most of those were relaxed by a learned potential and then loosely by DFT, which in a few left the potential's cell as it was.", "In our tests the cohesive energies of 22 transition metals missed by 0.4 eV per atom on average, and a compound carries its elements' errors in proportion.", "The states at the Fermi level are averaged over about 0.1 eV.", "A label such as Ti1 counts that element's sites, in the structure's order.", "Our list of phases has no other structure of this formula, so none was compared."], "structure": {"cell": {"a": 6.23, "b": 3.729, "c": 7.233, "beta": 90.51}, "sites": [["Ti", "1a", 0, 0, 0], ["Ti", "1a", 0.48, 0, 0.1417], ["Ti", "1b", 0.5596, 0.5, 0.5051], ["Ni", "1a", 0.4024, 0, 0.7666], ["Ni", "1b", 0.6587, 0.5, 0.8788], ["Rh", "1a", 0.8664, 0, 0.3855], ["Rh", "1b", 0.1933, 0.5, 0.249], ["As", "1a", 0.2562, 0, 0.4679], ["As", "1a", 0.7801, 0, 0.7085], ["As", "1b", 0.2715, 0.5, 0.9138], ["As", "1b", 0.7797, 0.5, 0.1845]], "relaxed_in": "r²SCAN", "before_relaxation": {"source": "a calculated one from the Open Quantum Materials Database", "space_group": "Pm", "cell": {"a": 6.218, "b": 3.756, "c": 7.291, "beta": 90.58}, "sites": [["Ti", "1a", 0, 0, 0], ["Ti", "1a", 0.4827, 0, 0.1336], ["Ti", "1b", 0.5635, 0.5, 0.5021], ["Ni", "1a", 0.4029, 0, 0.761], ["Ni", "1b", 0.6616, 0.5, 0.8756], ["Rh", "1a", 0.8706, 0, 0.3827], ["Rh", "1b", 0.1943, 0.5, 0.2447], ["As", "1a", 0.2643, 0, 0.4609], ["As", "1a", 0.7856, 0, 0.7057], ["As", "1b", 0.2698, 0.5, 0.9079], ["As", "1b", 0.7778, 0.5, 0.1815]]}}, "values": {"formation_energy_eV_per_atom": -0.778, "energy_above_hull_meV_per_atom": 69, "cohesive_energy_eV_per_atom": 4.93, "band_gap_eV": 0.0, "states_at_fermi_level_per_eV_per_atom": 0.71, "unenhanced_sommerfeld_coefficient_mJ_per_K2_per_mol_of_atoms": 1.68, "density_g_per_cm3": 7.58, "volume_Å3_per_atom": 15.27, "magnetic_order": "none", "dimensions_of_bonding": 3, "is_polar": true, "nearest_neighbours_Å": {"Ni–As": 2.3, "Rh–As": 2.4, "Ti–As": 2.5}, "neighbours": {"Ti1": "5 As (1 at 2.50, 2 at 2.60 and 2 at 2.68 Å), 3 Rh (2 at 2.85 and 1 at 2.92 Å), 3 Ni (2 at 2.96 and 1 at 3.03 Å) and 2 Ti at 3.15 and 3.41 Å", "Ti2": "5 As (2 at 2.65, 1 at 2.75 and 2 at 2.80 Å), 3 Rh (2 at 2.70 and 1 at 2.97 Å), 3 Ni (1 at 2.75 and 2 at 2.89 Å) and 4 Ti (1 at 3.15, 2 at 3.26 and 1 at 3.41 Å) [1 more As at 3.66 Å]", "Ti3": "5 As (2 at 2.67, 1 at 2.70 and 2 at 2.74 Å), 3 Ni (1 at 2.77 and 2 at 2.84 Å), 3 Rh (2 at 2.81 and 1 at 2.93 Å) and 2 Ti at 3.26 Å [1 more As at 3.47 Å]", "Ni1": "4 As (2 at 2.30, 1 at 2.34 and 1 at 2.39 Å), 2 Ni at 2.58 Å and 4 Ti (1 at 2.75, 2 at 2.84 and 1 at 3.03 Å) [NiAs₄ tetrahedron, angles 102 to 116°]", "Ni2": "4 As (1 at 2.33, 2 at 2.36 and 1 at 2.43 Å), 2 Ni at 2.58 Å and 5 Ti (1 at 2.77, 2 at 2.89 and 2 at 2.96 Å) [NiAs₄ tetrahedron, angles 102 to 113°]", "Rh1": "4 As (1 at 2.40, 2 at 2.42 and 1 at 2.49 Å), 4 Ti (2 at 2.81, 1 at 2.92 and 1 at 2.97 Å) and 2 Rh at 2.94 Å", "Rh2": "4 As (2 at 2.47, 1 at 2.48 and 1 at 2.61 Å), 5 Ti (2 at 2.70, 2 at 2.85 and 1 at 2.93 Å) and 2 Rh at 2.94 Å", "As1": "1 Ni at 2.34 Å, 3 Rh (2 at 2.47 and 1 at 2.49 Å) and 3 Ti (2 at 2.67 and 1 at 2.75 Å)", "As2": "3 Ni (2 at 2.36 and 1 at 2.39 Å), 1 Rh at 2.40 Å and 3 Ti (1 at 2.50 and 2 at 2.74 Å)", "As3": "3 Ni (2 at 2.30 and 1 at 2.43 Å), 1 Rh at 2.48 Å and 4 Ti (2 at 2.60 and 2 at 2.80 Å)", "As4": "1 Ni at 2.33 Å, 3 Rh (2 at 2.42 and 1 at 2.61 Å) and 5 Ti (2 at 2.65, 2 at 2.68 and 1 at 2.70 Å)"}, "shortest_distances_of_other_pairs_Å": {"Ni–Rh": 3.96}, "lowest_mixture_of_other_formulas": [{"formula": "TiRhAs", "space_group": "F-43m", "share_of_atoms": 0.509, "formation_energy_eV_per_atom": -1.013, "structure_is_from": "OQMD"}, {"formula": "Ti3Ni4As4", "space_group": "Pm", "share_of_atoms": 0.378, "formation_energy_eV_per_atom": -0.76, "structure_is_from": "OQMD"}, {"formula": "Ni11As8", "space_group": "P4_12_12", "share_of_atoms": 0.077, "formation_energy_eV_per_atom": -0.309, "structure_is_from": "the Materials Project"}, {"formula": "RhAs2", "space_group": "P2_1/c", "share_of_atoms": 0.036, "formation_energy_eV_per_atom": -0.568, "structure_is_from": "the Materials Project"}], "energy_above_that_mixture_meV_per_atom": 69}, "notes_on_the_results": {"notes": ["Through its 5 As, Ti1 shares edges with 4 Ti, 3 Ni and 3 Rh, and corners with 8 Ti (Ti–As–Ti 130 to 143°), 5 Ni and 3 Rh. Through its 5 As, Ti2 shares edges with 6 Ti, 3 Ni and 3 Rh, and corners with 4 Ti (Ti–As–Ti 130 to 143°), 3 Ni and 5 Rh. Through its 5 As, Ti3 shares edges with 4 Ti, 3 Ni and 3 Rh, and corners with 4 Ti (Ti–As–Ti 134 to 136°), 3 Ni and 5 Rh. Through its 4 As, Ni1 shares edges with 4 Ti and 2 Ni, and corners with 6 Ti, 2 Ni (Ni–As–Ni 108°) and 6 Rh. Through its 4 As, Ni2 shares edges with 5 Ti and 2 Ni, and corners with 5 Ti, 2 Ni (Ni–As–Ni 104°) and 6 Rh. Through its 4 As, Rh1 shares edges with 4 Ti and 2 Rh, and corners with 8 Ti, 6 Ni and 2 Rh (Rh–As–Rh 101°). Through its 4 As, Rh2 shares edges with 5 Ti and 2 Rh, and corners with 5 Ti, 6 Ni and 2 Rh (Rh–As–Rh 98°).", "The formation energy is relative to ω-Ti (lower in r²SCAN than its usual form), ferromagnetic fcc Ni, fcc Rh and black As (not its usual form).", "The TiRhAs in the mixture lies 53 meV per atom below a measured form, which is in space group Pnma (COD 1008991).", "No lower state came from starting with parallel or opposed spins."]}, "run_times": {"relaxation_and_ground_state": ["The learned potential PET-OMat, first guess at the structure, which DFT may not use (11 atoms): 8 s on 4 vCPUs (AMD EPYC).", "r²SCAN single point, 5 runs (11 atoms): from 27 s (180 k-points, light settings) to 44 s (48 k-points, spin-polarised) on 4 vCPUs (Intel Xeon), summing to 2.6 min.", "r²SCAN single point, 9 runs: from 8 s (11 atoms, 192 k-points, spin-polarised, light settings) to 78 s (22 atoms, 112 k-points, spin-polarised, light settings) on 16 vCPUs, summing to 5.8 min.", "r²SCAN relaxation (11 atoms, 216 k-points, 6 steps): 57 s on 16 vCPUs (Intel Xeon).", "r²SCAN single point with band energies (11 atoms, 256 k-points, bands at 378 k-points): 20 s on 16 vCPUs (AMD EPYC).", "Together these used 2.1 vCPU-hours."]}}